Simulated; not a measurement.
{"material": "amorphous Ta₀.₉Sr₀.₁O₂.₃₅ on GaAs", "family": "amorphous insulators on silicon, germanium and other cubic channels", "design": {"channel": "GaAs", "host": "Ta", "guest": "Sr", "share": 0.1, "nitrogen": 0}, "what": "one cell of amorphous Ta₀.₉Sr₀.₁O₂.₃₅", "formula": "Sr3Ta26O68", "method": "Quenched from the melt with the learned potential PET-MAD, which also gave the vibrations, and relaxed with its cell in r²SCAN (our DFT code). The gap with vibrations is from one snapshot, so its difference from the gap at rest is noisy. A gap is at Γ. It passes over one filled level for every 20 anions, and up to as many empty ones that are spread over fewer than ten atoms. The optical permittivity is from r²SCAN in VASP.", "check_against_measurements": {"summary": "This method failed its check, against internal photoemission from one group on 12 channels and photoemission from seven groups on silicon. Between channels, a change in the insulator's conduction edge over the channel's valence edge was 0.68 eV off (root mean square), where 0.5 was allowed and predicting no change gives 0.70. A change of insulator was 0.69 eV off for electrons, against 0.64, and 0.87 for holes, against 0.92. Without silica, both were about twice as far off as predicting no change. Against internal photoemission, the conduction edges of insulators other than silica lay 0.5 eV too low on silicon, on average, and 0.5 eV too high on germanium. Barriers for holes were 0.7 eV too high on average, and Al₂O₃'s and HfO₂'s on silicon 0.9 to 2.3 eV too high. Nine of the alloy channels weren't compared, SiGe among them. The channel's gap, which the barrier for electrons subtracts, is unchecked, as are the density, the permittivity and the bonds.", "properties": {}}, "caveats": ["By our own rule, a cell is partly crystallised if its cations' strongest Bragg peak is over half a perfect crystal's. Glassy ones have 0.15 to 0.4 of it, and some lie between.", "The hybrid's gaps of these glasses can miss those of real films by about 2 eV either way. Silica's is 9.9 eV against a measured 8.9 (Afanas'ev and Stesmans, 2000)."], "quench_ps": 13.8, "partly_crystallised": false, "density_g_cm3": 6.7, "optical_permittivity_zz": 3.803, "gap_ev": {"r2scan": 4.113, "hse06": 5.199, "dielectric_dependent_pbe0": 6.091, "dielectric_dependent_pbe0_with_vibrations": 5.779}, "cations": {"Sr": {"anions_around": 6.667, "median_bond_angstrom": 2.558}, "Ta": {"anions_around": 5.462, "median_bond_angstrom": 1.945}}, "largest_force_left_ev_angstrom": 0.051, "structure_from_learned_potential": {"lattice_angstrom": [[11.29, 0.0, 0.0], [0.0, 11.29, 0.0], [0.0, 0.0, 11.29]], "sites_fractional": [["Ta", 0.3291, 0.004, 0.1795], ["O", 0.9418, 0.5279, 0.1129], ["Ta", 0.7805, 0.7874, 0.8362], ["O", 0.888, 0.0044, 0.9967], ["O", 0.6445, 0.3675, 0.223], ["O", 0.4401, 0.9078, 0.2565], ["Ta", 0.2716, 0.1217, 0.6083], ["Ta", 0.2118, 0.1258, 0.9274], ["Ta", 0.4905, 0.9147, 0.8999], ["Ta", 0.5989, 0.9807, 0.2213], ["Ta", 0.619, 0.6821, 0.6055], ["Ta", 0.5389, 0.9917, 0.5583], ["Ta", 0.2361, 0.4473, 0.6174], ["O", 0.689, 0.1216, 0.1867], ["O", 0.4632, 0.9414, 0.7454], ["O", 0.3572, 0.5235, 0.1533], ["O", 0.9841, 0.6458, 0.6454], ["O", 0.0031, 0.274, 0.1591], ["Sr", 0.8396, 0.76, 0.3756], ["O", 0.0504, 0.1716, 0.9011], ["O", 0.7049, 0.6154, 0.2328], ["O", 0.4409, 0.3173, 0.0819], ["O", 0.9561, 0.7865, 0.1369], ["O", 0.2793, 0.275, 0.9208], ["O", 0.7638, 0.9088, 0.238], ["O", 0.9562, 0.7541, 0.8501], ["Ta", 0.1194, 0.1812, 0.2489], ["O", 0.7923, 0.7101, 0.9908], ["O", 0.3894, 0.902, 0.5252], ["Ta", 0.9782, 0.4953, 0.7158], ["O", 0.1312, 0.4482, 0.76], ["O", 0.1236, 0.6958, 0.0033], ["O", 0.582, 0.0617, 0.9129], ["O", 0.0118, 0.0343, 0.2203], ["O", 0.9762, 0.1265, 0.6811], ["Ta", 0.5199, 0.454, 0.8035], ["O", 0.2277, 0.8752, 0.1342], ["O", 0.3267, 0.6934, 0.3743], ["O", 0.594, 0.002, 0.4026], ["O", 0.8268, 0.1691, 0.8364], ["Ta", 0.6489, 0.5011, 0.3307], ["O", 0.4774, 0.1055, 0.1637], ["O", 0.9357, 0.524, 0.88], ["O", 0.0426, 0.4299, 0.5563], ["Ta", 0.2204, 0.8285, 0.9702], ["O", 0.9159, 0.9435, 0.4681], ["O", 0.2093, 0.1293, 0.0997], ["Sr", 0.5705, 0.6663, 0.0586], ["O", 0.2161, 0.2712, 0.6036], ["O", 0.3795, 0.5034, 0.9053], ["O", 0.5816, 0.8971, 0.0774], ["O", 0.2839, 0.4446, 0.4515], ["O", 0.0183, 0.9218, 0.712], ["O", 0.2535, 0.0761, 0.3062], ["O", 0.1573, 0.816, 0.5477], ["O", 0.4871, 0.5159, 0.349], ["O", 0.9525, 0.4211, 0.34], ["Ta", 0.9566, 0.6561, 0.0026], ["O", 0.6114, 0.7948, 0.8656], ["O", 0.6413, 0.0892, 0.6636], ["O", 0.8606, 0.2042, 0.4946], ["O", 0.3431, 0.0004, 0.9779], ["Ta", 0.9026, 0.942, 0.1445], ["O", 0.4282, 0.1276, 0.5569], ["Ta", 0.6638, 0.1608, 0.8112], ["Ta", 0.0861, 0.7758, 0.6927], ["O", 0.5718, 0.2971, 0.7822], ["O", 0.7643, 0.6949, 0.702], ["Ta", 0.5892, 0.2469, 0.1211], ["O", 0.6726, 0.6439, 0.4578], ["O", 0.1968, 0.3334, 0.2566], ["Ta", 0.3124, 0.5354, 0.3168], ["O", 0.0533, 0.1867, 0.3999], ["Ta", 0.3126, 0.4147, 0.0235], ["O", 0.6773, 0.2645, 0.9869], ["Ta", 0.3154, 0.7524, 0.5281], ["O", 0.2295, 0.6192, 0.6106], ["O", 0.5986, 0.5314, 0.6815], ["Ta", 0.9849, 0.0785, 0.5187], ["O", 0.2096, 0.7791, 0.7979], ["O", 0.6289, 0.8507, 0.5898], ["O", 0.451, 0.6917, 0.6067], ["O", 0.8081, 0.9443, 0.7966], ["O", 0.7459, 0.4272, 0.4489], ["O", 0.3784, 0.432, 0.6901], ["Ta", 0.9574, 0.0401, 0.8268], ["O", 0.2598, 0.0829, 0.7673], ["O", 0.1485, 0.5639, 0.2762], ["O", 0.1498, 0.4399, 0.052], ["Ta", 0.058, 0.4389, 0.207], ["Ta", 0.8948, 0.3634, 0.4911], ["Sr", 0.8928, 0.3229, 0.9788], ["O", 0.1525, 0.0385, 0.5328], ["O", 0.8521, 0.4009, 0.6618], ["O", 0.6111, 0.5101, 0.9228], ["O", 0.1146, 0.9607, 0.9232], ["O", 0.3847, 0.7832, 0.9574]]}, "structure_after_r2scan": {"lattice_angstrom": [[11.362, -0.478, 0.066], [-0.478, 11.624, -0.393], [0.066, -0.393, 11.396]], "sites_fractional": [["Ta", 0.3319, 0.0223, 0.2046], ["O", 0.9496, 0.54, 0.1136], ["Ta", 0.7856, 0.7997, 0.8574], ["O", 0.8603, 0.9546, 0.968], ["O", 0.6381, 0.3885, 0.2096], ["O", 0.4397, 0.9524, 0.2935], ["Ta", 0.2677, 0.108, 0.6086], ["Ta", 0.2116, 0.0905, 0.9302], ["Ta", 0.4923, 0.9162, 0.9068], ["Ta", 0.5972, 0.0066, 0.231], ["Ta", 0.6167, 0.6718, 0.6223], ["Ta", 0.5465, 0.9729, 0.567], ["Ta", 0.2262, 0.4317, 0.6174], ["O", 0.6856, 0.1487, 0.196], ["O", 0.4754, 0.9234, 0.751], ["O", 0.3755, 0.5148, 0.1583], ["O", 0.9906, 0.6558, 0.6542], ["O", 0.0271, 0.2852, 0.1396], ["Sr", 0.7543, 0.8214, 0.3945], ["O", 0.0473, 0.1191, 0.8955], ["O", 0.667, 0.6364, 0.2435], ["O", 0.4424, 0.3022, 0.0708], ["O", 0.9548, 0.7994, 0.1284], ["O", 0.2364, 0.2576, 0.9421], ["O", 0.7596, 0.9339, 0.2167], ["O", 0.958, 0.7615, 0.8592], ["Ta", 0.1269, 0.1937, 0.2278], ["O", 0.7902, 0.7017, 0.9935], ["O", 0.4128, 0.8659, 0.5249], ["Ta", 0.9731, 0.5053, 0.7028], ["O", 0.1052, 0.4224, 0.7488], ["O", 0.12, 0.6947, 0.0121], ["O", 0.5816, 0.07, 0.9194], ["O", 0.009, 0.0594, 0.1842], ["O", 0.959, 0.1256, 0.6566], ["Ta", 0.5138, 0.4486, 0.7899], ["O", 0.2487, 0.8789, 0.1527], ["O", 0.3349, 0.6518, 0.4029], ["O", 0.6213, 0.9888, 0.4159], ["O", 0.8239, 0.1753, 0.8353], ["Ta", 0.6379, 0.5129, 0.3329], ["O", 0.4776, 0.1181, 0.17], ["O", 0.9432, 0.5321, 0.8719], ["O", 0.0372, 0.4379, 0.5468], ["Ta", 0.2297, 0.822, 0.9915], ["O", 0.9111, 0.9712, 0.4307], ["O", 0.2279, 0.1208, 0.1046], ["Sr", 0.5588, 0.6724, 0.0591], ["O", 0.2277, 0.2556, 0.6133], ["O", 0.3803, 0.4648, 0.9104], ["O", 0.5606, 0.9145, 0.0963], ["O", 0.2631, 0.4193, 0.4534], ["O", 0.0353, 0.9376, 0.729], ["O", 0.2487, 0.1032, 0.3155], ["O", 0.1811, 0.8069, 0.5793], ["O", 0.4788, 0.4847, 0.3653], ["O", 0.9621, 0.4134, 0.3246], ["Ta", 0.9507, 0.6579, 1.0], ["O", 0.6243, 0.8166, 0.8949], ["O", 0.6335, 0.0883, 0.6785], ["O", 0.8657, 0.2193, 0.478], ["O", 0.3481, 0.9935, 0.9663], ["Ta", 0.8999, 0.9423, 0.1253], ["O", 0.4219, 0.0889, 0.5595], ["Ta", 0.657, 0.1764, 0.8243], ["Ta", 0.0869, 0.7917, 0.7163], ["O", 0.5646, 0.2976, 0.7842], ["O", 0.7493, 0.6955, 0.7272], ["Ta", 0.592, 0.2556, 0.1172], ["O", 0.6676, 0.6363, 0.4715], ["O", 0.2284, 0.3454, 0.2305], ["Ta", 0.3124, 0.498, 0.3183], ["O", 0.0653, 0.2028, 0.3807], ["Ta", 0.3158, 0.3953, 0.036], ["O", 0.677, 0.2759, 0.982], ["Ta", 0.3221, 0.7248, 0.5508], ["O", 0.2285, 0.596, 0.6219], ["O", 0.5917, 0.5137, 0.6588], ["Ta", 0.9871, 0.1007, 0.4904], ["O", 0.2093, 0.7813, 0.8151], ["O", 0.6365, 0.8403, 0.5861], ["O", 0.4527, 0.6858, 0.6422], ["O", 0.8045, 0.9286, 0.7575], ["O", 0.7503, 0.436, 0.4198], ["O", 0.3692, 0.4374, 0.6898], ["Ta", 0.9245, 0.0478, 0.7928], ["O", 0.2605, 0.0726, 0.7665], ["O", 0.1629, 0.5577, 0.2772], ["O", 0.1583, 0.453, 0.0473], ["Ta", 0.0577, 0.4541, 0.1911], ["Ta", 0.8888, 0.3763, 0.4705], ["Sr", 0.021, 0.3254, 0.9225], ["O", 0.1384, 0.0391, 0.5236], ["O", 0.8385, 0.426, 0.6408], ["O", 0.598, 0.5418, 0.8953], ["O", 0.1282, 0.9418, 0.9665], ["O", 0.3905, 0.781, 0.963]]}, "run_times": ["r²SCAN and HSE06 on the channel's crystal in our DFT code (8 atoms): 46 s on 16 vCPUs (Intel Xeon).", "melt, quench and vibrations of the glass with PET-MAD, 6 runs (97 atoms): 2,061 to 2,220 s each on 4 vCPUs (AMD EPYC).", "r²SCAN relaxation of the glass in our DFT code, 6 runs (97 atoms): 237 to 556 s each on 16 vCPUs (AMD EPYC, Intel Xeon).", "levels of the glass in our DFT code, once with HSE06 and twice with dielectric-dependent PBE0, 6 runs (97 atoms): 220 to 418 s each on 16 vCPUs (AMD EPYC, Intel Xeon).", "melt and quench of the insulator on the channel with PET-MAD, 10 runs (227 atoms): 499 to 1,467 s each on 16 vCPUs (AMD EPYC, Intel Xeon).", "r²SCAN relaxation of the stack in our DFT code, 10 runs (227 atoms): 198 to 867 s each on 16 vCPUs (Intel Xeon)."]}